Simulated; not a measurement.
{"formula": "C36H30Ge2O2", "space_group": "P-1", "property": "relaxed structure and formation energy", "method": {"name": "r²SCAN+rVV10", "program": "dft", "known_error": "On molecular and organic crystals with hydrogen in our tests, none with a Hubbard U, it put 14 formation energies 0.1 eV per atom below their measured enthalpies, and made volumes 5% too small, on average. Its competing phases and elements may have used any of our builds. Put on one zero, their energies agreed within 0.13 meV per atom in nine of ten, but about one magnetic run in fifty ended in another state."}, "notes": ["The hull is built from a list of measured and predicted phases of these elements, in the same method. Most of those were relaxed by a learned potential and then loosely by DFT, which in a few left the potential's cell as it was.", "The formation energy leaves out zero-point energy, which matters with so much hydrogen.", "The cohesive energy is relative to free atoms, and not to free molecules.", "An organic compound can lie far above the hull and still keep, since its bonds change only over high barriers.", "The groups are judged by their atoms' distances, and leave out bonds to metals.", "A label such as H1 counts that element's sites, in the structure's order.", "Our list of phases has no other structure of this formula, so none was compared.", "In a crystal of molecules, the gap in r²SCAN+rVV10 was typically 35 to 45% narrower than by G₀W₀ in our tests."], "values": {"formation_energy_eV_per_atom": 0.012, "energy_above_hull_meV_per_atom": 232, "cohesive_energy_eV_per_atom": 5.15, "band_gap_eV": 3.65, "gap_is_direct": true, "least_direct_gap_eV": 3.65, "density_g_per_cm3": 1.46, "volume_Å3_per_atom": 10.41, "magnetic_order": "none", "covalent_groups_of_non_metals_per_formula_unit": {"C6H5": 6, "O2": 1}, "dimensions_of_bonding": 0, "is_polar": false, "nearest_neighbours_Å": {"H–C": 1.08, "C–C": 1.39, "O–O": 1.48, "Ge–O": 1.81}, "neighbours": {"Ge": "1 O at 1.81 Å and 3 C at 1.93 Å [GeOC₃ tetrahedron, angles 101 to 112°]", "H1, H2, H3, H4, H5, H6, H7, H8, H9, H10, H11, H12, H13, H14 and H15": "1 C at 1.08 to 1.09 Å", "C1, C9 and C13": "2 C at 1.40 Å (119° apart) and 1 Ge at 1.93 Å", "C2, C3, C4, C5, C6, C7, C8, C10, C11, C12, C14, C15, C16, C17 and C18": "1 H at 1.08 to 1.09 Å and 2 C at 1.39 to 1.40 Å (C–C–C 120 to 121°)", "O": "1 O at 1.48 Å and 1 Ge at 1.81 Å (O–O–Ge 103°)"}, "lowest_mixture_of_other_formulas": [{"formula": "CH4", "space_group": "I-43m", "share_of_atoms": 0.536, "formation_energy_eV_per_atom": -0.258, "structure_is_from": "the Materials Project"}, {"formula": "C", "share_of_atoms": 0.407}, {"formula": "GeO2", "space_group": "P4_2/mnm", "share_of_atoms": 0.043, "formation_energy_eV_per_atom": -1.903, "structure_is_from": "the Materials Project"}, {"formula": "Ge", "share_of_atoms": 0.014}], "energy_above_that_mixture_meV_per_atom": 232}, "structure": {"cell": {"a": 8.47, "b": 9.434, "c": 11.097, "alpha": 65.43, "beta": 88.66, "gamma": 66.56}, "sites": [["Ge", "2i", 0.1739, 0.3679, 0.183], ["H", "2i", 0.0433, 0.2542, 0.8881], ["H", "2i", 0.043, 0.4496, 0.4127], ["H", "2i", 0.0251, 0.9718, 0.1243], ["H", "2i", 0.0467, 0.8204, 0.789], ["H", "2i", 0.1593, 0.6237, 0.4323], ["H", "2i", 0.1902, 0.251, 0.7003], ["H", "2i", 0.2422, 0.8981, 0.632], ["H", "2i", 0.3003, 0.7957, 0.4545], ["H", "2i", 0.2802, 0.0035, 0.9277], ["H", "2i", 0.3296, 0.9082, 0.1972], ["H", "2i", 0.3565, 0.0299, 0.4236], ["H", "2i", 0.3731, 0.2338, 0.5248], ["H", "2i", 0.453, 0.2597, 0.0216], ["H", "2i", 0.4341, 0.3845, 0.7375], ["H", "2i", 0.4975, 0.3904, 0.2518], ["C", "2i", 0.0121, 0.3192, 0.3016], ["C", "2i", 0.0204, 0.6258, 0.5977], ["C", "2i", 0.0698, 0.7781, 0.7103], ["C", "2i", 0.0897, 0.7172, 0.1458], ["C", "2i", 0.1286, 0.8443, 0.152], ["C", "2i", 0.1334, 0.6664, 0.5106], ["C", "2i", 0.1812, 0.8205, 0.6226], ["C", "2i", 0.2133, 0.764, 0.5231], ["C", "2i", 0.222, 0.5522, 0.1818], ["C", "2i", 0.2997, 0.8084, 0.1934], ["C", "2i", 0.3085, 0.1353, 0.7225], ["C", "2i", 0.3585, 0.9966, 0.8499], ["C", "2i", 0.386, 0.1634, 0.2197], ["C", "2i", 0.3931, 0.5174, 0.2239], ["C", "2i", 0.4323, 0.6446, 0.2297], ["C", "2i", 0.4108, 0.1254, 0.6239], ["C", "2i", 0.437, 0.0233, 0.3469], ["C", "2i", 0.49, 0.1525, 0.1213], ["O", "2i", 0.0806, 0.4202, 0.0163]], "relaxed_in": "r²SCAN+rVV10", "before_relaxation": {"source": "a measured one from the Crystallography Open Database", "space_group": "P-1", "cell": {"a": 8.675, "b": 9.477, "c": 11.257, "alpha": 65.78, "beta": 88.89, "gamma": 66.38}, "sites": [["Ge", "2i", 0.1693, 0.3698, 0.1798], ["H", "2i", 0.03, 0.258, 0.882], ["H", "2i", 0.035, 0.435, 0.409], ["H", "2i", 0.036, 0.941, 0.135], ["H", "2i", 0.052, 0.805, 0.787], ["H", "2i", 0.142, 0.641, 0.451], ["H", "2i", 0.22, 0.232, 0.705], ["H", "2i", 0.232, 0.875, 0.643], ["H", "2i", 0.276, 0.789, 0.476], ["H", "2i", 0.31, 0.001, 0.92], ["H", "2i", 0.314, 0.888, 0.201], ["H", "2i", 0.371, 0.033, 0.407], ["H", "2i", 0.383, 0.209, 0.544], ["H", "2i", 0.441, 0.247, 0.036], ["H", "2i", 0.462, 0.378, 0.743], ["H", "2i", 0.471, 0.415, 0.241], ["C", "2i", 0.0111, 0.3217, 0.2963], ["C", "2i", 0.0179, 0.6274, 0.6034], ["C", "2i", 0.0723, 0.7709, 0.7181], ["C", "2i", 0.0859, 0.7159, 0.1467], ["C", "2i", 0.1232, 0.8421, 0.1542], ["C", "2i", 0.1276, 0.6676, 0.5175], ["C", "2i", 0.1806, 0.8126, 0.6314], ["C", "2i", 0.2081, 0.7607, 0.5324], ["C", "2i", 0.2155, 0.5527, 0.1804], ["C", "2i", 0.2887, 0.8075, 0.1944], ["C", "2i", 0.321, 0.1289, 0.7263], ["C", "2i", 0.3719, 0.9937, 0.8506], ["C", "2i", 0.3783, 0.166, 0.2169], ["C", "2i", 0.3819, 0.5202, 0.2211], ["C", "2i", 0.4182, 0.6464, 0.2283], ["C", "2i", 0.4189, 0.1183, 0.6294], ["C", "2i", 0.4314, 0.0286, 0.3419], ["C", "2i", 0.4786, 0.1542, 0.1202], ["O", "2i", 0.0805, 0.4198, 0.0158]]}}, "measured": ["Measured at 150 K: a = 8.675 Å, b = 9.477 Å, c = 11.257 Å, α = 65.78°, β = 88.89° and γ = 66.38° (Medvedev et al., CrystEngComm, 2020; COD 7240254). The relaxed volume is 4.3% smaller. In the measured cell, the relaxed fractional coordinates put every atom but H within 0.12 Å of its measured place, and every H within 0.33 Å. A measured place of H is often rough, above all where it was found with X-rays, which hardly see H and put it too near the atom that it is bonded to."], "notes_on_the_results": {"notes": ["DFT reaches this structure both by itself and after a learned potential has taken the relaxation's first steps. No distortion of lower symmetry was looked for, except any that an order of spins or orbitals brings, so the crystal may be unstable against one.", "The strongest bonds, judged by their lengths, form separate Ge₂H₃₀C₃₆O₂ groups, and the shortest contact between those is H–H at 2.28 Å. Between atoms other than H it is C–C at 3.38 Å.", "The formation energy is relative to diamond Ge, H₂ molecules, graphite and O₂ molecules.", "No moments survive from a start with parallel spins.", "The band gap is direct, at a point near k = (0.13, 0.6, 0.25). The valence bands are as high at the zone-boundary point k = (0.5, 0, −0.5), to within 0.01 eV. Here k is in the reciprocal axes of the conventional cell."]}, "run_times": {"relaxation_and_ground_state": ["The learned potential PET-MAD, first guess at the structure, which DFT may not use (70 atoms): 41 s on 4 vCPUs (AMD EPYC).", "r²SCAN+rVV10 single point, 2 runs (70 atoms, 18 k-points, spin-polarised): 14 to 21 s each on 16 vCPUs (AMD EPYC).", "r²SCAN+rVV10 relaxation, 3 runs (70 atoms): from 23 s (12 k-points, 9 steps) to 36 s (18 k-points, 11 steps) on 16 vCPUs (AMD EPYC), summing to 87 s.", "r²SCAN+rVV10 single point with band energies, 3 runs (70 atoms, 18 k-points): from 13 s (bands at 15 k-points) to 37 s (bands at 70 k-points) on 16 vCPUs (AMD EPYC), summing to 74 s.", "Together these used 55 vCPU-minutes."]}}